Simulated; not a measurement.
{"formula": "NaSrInBr4", "space_group": "Imma", "property": "spin–orbit splittings at the band edges", "method": {"name": "r²SCAN with spin–orbit coupling", "program": "dft", "known_error": "In our tests on 11 semiconductors with no atom heavier than tellurium, r²SCAN's split-off energies were typically 5% under the measured ones (in Carrier and Wei, arXiv:cond-mat/0403409), while its gaps are usually too narrow, and its spin splittings have had only one test against measurement (Sakano et al., arXiv:1205.3005)."}, "notes": ["The bands, and so the gap, were made self-consistent with spin–orbit coupling, with no atom moved.", "The crystal has an inversion, which with time reversal keeps every level twofold, so no band's spins are split.", "Coordinates of k are in the reciprocal axes of the conventional cell.", "The remaining notes are on the crystal's structure and ground state.", "The gap of a halide in r²SCAN+rVV10 is typically 25 to 35% too narrow, by our tests."], "caution": "The crystal's structure or ground state is in some doubt; see the notes after the results.", "values": {"r²SCAN_gap_without_the_coupling_eV": 3.09, "r²SCAN_gap_with_the_coupling_eV": 3.05, "valence_top_at": "zone-boundary point k = (0.5, 0.5, 0.5)", "conduction_bottom_at": "Γ", "valence_spin_splitting_meV": 0, "valence_spin_splitting_coefficient_α_eV_Å": 0, "conduction_spin_splitting_meV": 0, "conduction_spin_splitting_coefficient_α_eV_Å": 0}, "structure": {"cell": {"a": 8.52, "b": 10.059, "c": 11.285}, "sites": [["Na", "4c", 0.25, 0.25, 0.25], ["Sr", "4a", 0, 0, 0], ["In", "4e", 0, 0.25, 0.6923], ["Br", "8h", 0, 0.056, 0.2617], ["Br", "8i", 0.2202, 0.25, -0.0155]], "relaxed_in": "r²SCAN+rVV10", "starting_structure": "a calculated one from the Alexandria database"}, "ground_state": {"method": "r²SCAN+rVV10", "program": "dft", "energy_above_hull_meV_per_atom": 90, "magnetic_order": "none"}, "notes_on_the_results": {"notes": ["Without the coupling, neither edge is a threefold level that lies clear of the other bands, so no split-off energy is given.", "The remaining notes are on the crystal's structure and ground state.", "The crystal's relaxation moved far from the starting structure."]}, "run_times": {"this_property": ["r²SCAN single point, 2 runs (14 atoms): 9 s (3×3×3 k-mesh) and 23 s (96 k-points) on 4 vCPUs (Intel Xeon).", "r²SCAN single point with band energies, 3 runs (14 atoms, 3×3×3 k-mesh): from 11 s (bands at 56 k-points) to 13 s (bands at 53 k-points) on 16 vCPUs (Intel Xeon), summing to 35 s.", "r²SCAN+SOC single point with band energies (14 atoms, 3×3×3 k-mesh, with a search for the band edges over many further k-points): 22 s on 16 vCPUs (Intel Xeon).", "Together these used 17 vCPU-minutes."]}}